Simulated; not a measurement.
{"formula": "CaFe4Sb12", "space_group": "Im-3", "property": "relaxed structure and ground state", "method": {"name": "vdW-DF2", "program": "VASP 6.6.1", "in_general": "The crystal is relaxed with density functional theory in VASP, a plane-wave PAW code, using vdW-DF2, a nonlocal van der Waals functional, with spin. DFT starts from a learned potential's guess (PET-MAD or PET-OMat) where that lies near the starting structure, and from the starting structure too where the guess goes far. A few collinear magnetic orders are tried wherever a moment survives, and the relaxation keeps the starting symmetry unless such an order lowers it. All this is at 0 K, for perfectly ordered crystals, without zero-point energy, spin–orbit coupling or a Hubbard U. VASP gives the energies, forces and stresses, and our own optimiser moves the atoms and the cell, with the stress corrected for the finite cutoff.", "caveats": ["This functional's exchange is a GGA's, which makes a magnetic insulator's gap far too narrow, or closes it. In our test rev-vdW-DF2 gave NiCl₂ 1.0 eV, where HSE06 gave 4.2."]}, "notes": ["This functional's exchange is a GGA's, which makes a magnetic insulator's gap far too narrow, or closes it. In our test rev-vdW-DF2 gave NiCl₂ 1.0 eV, where HSE06 gave 4.2."], "values": {"volume_Å3_per_atom": 25.85, "density_g_per_cm3": 6.52, "formation_energy_eV_per_atom": 0.019, "band_gap_eV": 0.0, "magnetic_order": "antiferromagnetic", "net_spin_moment_μB_per_formula_unit": 0.0, "largest_atomic_spin_moment_μB": 1.09}, "structure": {"cell": {"a": 9.579}, "sites": [["Ca", "2a", 0, 0, 0], ["Fe", "8c", 0.25, 0.25, 0.25], ["Sb", "24g", 0, 0.1589, 0.3326]], "relaxed_in": "vdW-DF2", "starting_structure": "a calculated one from the Materials Project", "before_relaxation": {"space_group": "Im-3", "cell": {"a": 9.159}, "sites": [["Ca", "2a", 0, 0, 0], ["Fe", "8c", 0.25, 0.25, 0.25], ["Sb", "24g", 0, 0.1606, 0.3349]]}}, "notes_on_the_results": {"notes": ["Relaxed CaFe₄Sb₁₂: space group Im-3, 17 atoms in the primitive cell, 25.85 Å³ per atom, 6.52 g/cm³", "Neighbours: Ca has 12 Sb at 3.53 Å [distorted icosahedron]. Fe has 6 Sb at 2.67 Å [octahedron, angles 86 to 94°]. Sb has 2 Fe at 2.67 Å (128° apart), 2 Sb at 3.05 and 3.21 Å and 1 Ca at 3.53 Å.", "Formation energy: 0.019 eV per atom, from fcc Ca (space group Fm-3m), ferromagnetic bcc Fe (space group Im-3m) and rhombohedral Sb (space group R-3m).", "Magnetism: antiferromagnetic, with no net moment. Spins are opposed in 1/3 of the Fe–Fe pairs at 4.79 Å and in 2/3 at 6.77 Å. The spins form alternating (100) layers, 4.8 Å apart. The moments within atomic spheres, whose radii are about 0.4 of each atom's shortest bond and so grow with it, are Fe ±1.09, Sb 0.00 μB.", "This is the lowest state found from ten collinear starts. On the structure relaxed from parallel spins, rougher runs with fewer k-points give the states these energies in meV per Fe, by the share of Fe–Fe pairs that are opposed: all at 4.78 Å, −7.5; this order (1/3 at 4.78 Å), −5.2; parallel (0.7 μB on Fe), 0; half at 4.78 Å, 0.0. With each relaxed and with the full k-points, this state lies 7.1 meV per Fe below parallel spins. The order that is lowest in the list ends 0.2 meV per Fe above this one. The list leaves out further states, from +1.9 up.", "This order strains the crystal by up to 0.2% and shifts atoms by up to 0.02 Å, which is averaged out in the structure above.", "Band gap (vdW-DF2): none, so it is a metal."]}, "run_times": {"this_calculation": ["VASP, vdW-DF2 single point, 18 runs: from 82 s (17 atoms, 4×4×4 k-mesh, light settings) to 38 min (34 atoms, 54 k-points, spin-polarised) on 32 vCPUs, summing to 4.9 h.", "The learned potential PET-OMat, finite-difference Hessian to precondition DFT's relaxation, 5 runs: from 11 s to 12 s (both of those: 17 atoms) on 4 vCPUs (AMD EPYC), summing to 58 s.", "VASP, vdW-DF2 relaxation, 5 runs (spin-polarised): from 11 min (17 atoms, 4×4×4 k-mesh, 4 steps) to 4.7 h (34 atoms, 3×3×3 k-mesh, 10 steps) on 32 vCPUs, summing to 8.1 h.", "VASP, vdW-DF2 single point with band energies (34 atoms, 54 k-points, bands at 35 k-points, spin-polarised): 2.5 h on 32 vCPUs (AMD EPYC).", "Together these used 495 vCPU-hours."]}}